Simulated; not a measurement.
{"formula": "Cu2AsO4", "space_group": "I4_1/amd", "property": "plasma frequency and Fermi velocity", "method": {"name": "r²SCAN+U (U = 3 eV on Cu)", "program": "The DFT code and BoltzTraP2 26.3.1", "known_error": "In our tests on 28 metals, its plasma frequencies missed the measured ones by 13% in the median and were mostly too high, most of all in the magnets Fe and FeSn, at 1.7 and 2.6 times the measured."}, "notes": ["BoltzTraP2 interpolated the bands from 330 irreducible k-points. The sums over the Fermi surface are at 300 K, without spin–orbit coupling. The plasma frequency is Drude's, unscreened. All electrons are taken to have one mean free path λ, which isn't calculated. Correlations that make electrons heavier are left out.", "These figures depend on the U, and this method can leave a real Mott insulator metallic.", "These are the figures of the magnetic order that is given, and can change much with that order.", "The remaining notes are on the crystal's structure and ground state.", "r²SCAN+U can choose the wrong magnetic order, or give one to a crystal that really has none."], "caution": "The crystal's structure or ground state is in some doubt; see the notes after the results.", "structure": {"origin_choice": 2, "cell": {"a": 5.662, "c": 9.699}, "sites": [["Cu", "8c", 0, 0, 0], ["As", "4b", 0, 0.25, 0.375], ["O", "16h", 0, -0.0023, 0.7257]], "relaxed_in": "r²SCAN+U (U = 3 eV on Cu)", "starting_structure": "a calculated one from the Open Quantum Materials Database"}, "values": {"plasma_frequency_eV": 1.97, "rms_fermi_velocity_1e5_m_per_s": 2.01, "resistivity_times_mean_free_path_1e-16_ohm_m2": 27.1, "lowest_plasma_frequency_eV": 0.39, "highest_plasma_frequency_eV": 2.4, "resistivity_times_mean_free_path_along_best_axis_1e-16_ohm_m2": 18.4, "resistivity_times_mean_free_path_along_worst_axis_1e-16_ohm_m2": 486, "spin_polarisation_of_current_percent": -100}, "ground_state": {"method": "r²SCAN+U", "program": "dft", "energy_above_hull_meV_per_atom": 59, "magnetic_order": "ferromagnetic", "kind_of_order_is_decided_in_this_method": false}, "notes_on_the_results": {"notes": ["The plasma frequency is 2.40 eV in the ab plane and 0.39 along c, with a root mean square of 1.97.", "The resistivity times λ is 18.4 × 10⁻¹⁶ Ω m² in the ab plane and 486 along c, with a harmonic mean of 27.1.", "The mean plasma frequency is 0.00 eV for the majority spin and 1.97 eV for the minority spin, which add in squares. In these sums the two spins have 0.00 and 0.41 states per eV and atom. With one relaxation time, the current's spin polarisation is 100%, in favour of the minority spin.", "The remaining notes are on the crystal's structure and ground state.", "Another structure of this formula, one built by analogy with a form of Cu₂PO₄, in space group P-1, lies 31 meV per atom below the crystal.", "The magnetic order is undecided, since the lowest states are too close to rank with confidence.", "The crystal comes out as a metal with its U, which suits insulators: a U favours moments, and an order of charges or orbitals that would open a gap can be missed."]}, "run_times": {"this_property": ["r²SCAN+U single point with band energies, 5 runs (14 atoms, 600 k-points, spin-polarised): from 14 s (bands at 59 k-points) to 81 s (bands at 320 k-points) on 16 vCPUs (Intel Xeon), summing to 4.1 min.", "BoltzTraP2, band interpolation and Boltzmann transport, 3 runs (14 atoms, 5 bands): from 3 s (59 irreducible k-points) to 4 s (330 irreducible k-points) on 4 vCPUs (AMD EPYC), summing to 11 s.", "Together these used 67 vCPU-minutes."]}}